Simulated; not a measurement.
{"step": "TiCpCl3* → TiCl3* + (Cp)*", "abbreviations": {"Cp": "cyclopentadienyl, C5H5"}, "face": "C54-TiSi₂(111)", "about": "Part of a network of reactions for the thermal atomic layer deposition of TiSi2 on itself. The slab was cut from the crystal at rev-vdW-DF2's lattice (a = 4.805, b = 8.267, c = 8.541 Å), and is 6.9 Å thick, with its lowest 42% of atoms held and Si outermost. In rev-vdW-DF2 it had the lowest surface energy of 26 endings of 9 low-index faces that aren't polar, each in its smallest cell, at chemical potentials midway between those of the film's equilibria with its two neighbouring solids. In rev-vdW-DF2's tests of this slab with Cl, CO and an adatom, a finer k-mesh than the energies' moved an energy of adsorption by up to 0.01 eV (1.1%), a wider cell (where the site was the same) by 0.006 eV (0.5%), and more held layers by 0.04 eV (3.5%), where the percentages are of those energies' mean size. The film is taken to be this form of the crystal, though it may grow in another, or be amorphous.", "method": "Plane-wave PAW DFT in our DFT code. rev-vdW-DF2 made the structures and vibrations, from starts that learned potentials proposed, and r²SCAN+rVV10, optB88-vdW and RPBE are single points on those structures. optB88-vdW is close kin to rev-vdW-DF2, so their agreement shows little. RPBE has no dispersion, so it binds large fragments too weakly, to the slab and to each other. A star marks what is adsorbed. Energies are electronic, with no zero-point energy unless they say so. PET-MAD ran with D3 dispersion. The slab is Ti24Si48, with its lowest 30 atoms held, in a cell of 1.36 nm² by 27.5 Å, with a dipole correction. Its k-mesh is 2×2 shifted for structures and 3×3 for energies, which are extrapolated from a Gaussian smearing of 0.2 eV. Each energy had a search for lower electronic states. rev-vdW-DF2's also tested for a magnet, and the other methods have spin only where it found one. In a bond or a structure the slab's atoms are marked (s) and the layer's (l), and z is from the slab's highest atom under the layer alone. Atoms count as bonded within 1.22 times the sum of their covalent radii plus 0.1 Å, and hollows of different stacking aren't told apart. Wavenumbers are with the slab held still, so by the reduced mass the stretch of a bond to one of its atoms is too low, by up to about half where that atom is much the lighter. The layer is held still too, so the stretch of a heavy atom's bond to one of its light atoms can be several times too low. The layer's copies are spectators, and whatever the equation names is added to them. Every structure has that same count, which stay whole on the slab but are arranged anew, and its energy is taken against the layer alone, as its own search arranged it, which needn't be the lowest way. What is added can squeeze the spectators into the rest of a small cell, which can cost more than on a wide face at this coverage. Only a metal atom that is added, bare or in a complex, may bond to spectators, and not if one of its ligands is their like. Any other bond to one counts as another species, and so as another step. Whether such a layer would form, or last at a process's temperature, isn't tested here. Each reactant and product is at its lowest found, in a cell of its own with the whole layer. But TiCpCl3* was sought by landing the free molecule, so a lower form may lie behind a barrier. A path may pass through such a form, and the values still count from the given one.", "the_layer_alone_in_rev-vdW-DF2": {"copies_by_their_bonds": {"H to 1 Si and 1 Ti": 13, "H to 1 Si": 6}, "it_rebuilds_the_face": "It moves atoms of the slab by up to about 1.3 Å."}, "search": "The learned potential PET-MAD began 32 scans, tried tops in 176 further arrangements of the spectators, and refined the lowest. DFT tried 2 of its lowest paths, and a lower one may exist. Moves between sites, of the spectators too, are taken to be faster than the step.", "known_errors": ["Against 15 barriers of small molecules on Ru, Rh, Ir and NiAl, derived from measurements (three are those of functionals that match molecular beams, one of them RPBE), the mean absolute error was 0.41 eV (46% of the mean size) in rev-vdW-DF2, 0.50 (55%) in r²SCAN+rVV10, 0.35 (39%) in optB88-vdW and 0.16 (18%) in RPBE. On average rev-vdW-DF2 put the 7 from the gas 0.56 eV (77%) too low, the 5 splittings on the surface 0.29 eV (31%) too low and the 3 recombinations 0.28 eV (22%) too high. In rev-vdW-DF2, 29 differences between them of over 0.2 eV (0.87 on average) were 58% off, and 86% had the right sign. So rev-vdW-DF2 missed our pass mark (0.2 eV and 25%, with differences under 50% off and 85% right in sign). RPBE met it. Trends between faces are barely tested. No measured case had a halogen, a precursor or a large ligand, or was on Mo or a silicide.", "In all 26 whole reactions that were checked against tabulated enthalpies (of metal halides, carbonyls and RuO₄), all four methods put the way from the gaseous precursor to the film too far uphill, by a mean 1.6 to 1.9 eV a molecule (47% to 57% of the mean size). Their spread doesn't show this error, and how it's shared among the steps is unknown.", "That check is of clean faces. Among spectators only two values were checked, water's binding among O on Ru and CO's barrier to burning among O on Rh (with 0.44 of a layer, against the measured 0.5), and the mean absolute error was 0.18 eV (20% of the mean size) in rev-vdW-DF2, 0.33 (37%) in r²SCAN+rVV10, 0.18 (21%) in optB88-vdW and 0.27 (30%) in RPBE. These are too few for a pass.", "A lower arrangement may exist. A fragment that is no step's reactant has seldom had such a start.", "Of 161 random states and tops on covered faces, a search twice as long from another seed found one lower by over 0.1 eV for 29 (18%), by 1.12 eV at most, and only a higher one for 25. It found one for 1 of the 2 that had none.", "In 14 random cases with no spin in the narrower cells, VASP's r²SCAN+rVV10 gave the saddles' heights over their two ends within 0.008 eV of this program's on average (1.0% of their mean size), and 0.04 eV at worst."], "outcome": "On the lowest proposed path DFT couldn't converge this step's saddle, so the barrier is only an estimate, which may be too high or too low. The top is no stationary point: DFT relaxed it with its reacting coordinates held where PET-MAD's path was highest, and with springs on any other bond within the adsorbate that was about to part. ", "top_above_the_reactants_eV": {"clean": {"rev-vdW-DF2": 0.93, "r²SCAN+rVV10": 1.06, "optB88-vdW": 1.06, "RPBE": 1.73}}, "top_above_the_free_molecule_eV": {"clean": {"rev-vdW-DF2": 0.34, "r²SCAN+rVV10": 0.46, "optB88-vdW": 0.34, "RPBE": 2.1}}, "in_rev-vdW-DF2": {"apart": {"TiCpCl3*": "it lies clear of the slab"}, "at_the_top": {"bonds_to_the_slab_Å": {"C4–Si(s)": [2.0]}, "own_bonds_Å": {"C2–C4": 1.47, "C4–C6": 1.47, "C6–C8": 1.37, "Ti1–C10": 2.44, "C2–C10": 1.38, "C8–C10": 1.46, "Ti1–Cl12": 2.21, "Ti1–Cl13": 2.23, "Ti1–Cl14": 2.22}, "bader_charge_e": -0.31, "bader_charges_e": {"Ti1": 1.83, "C2": -0.06, "C4": -0.53, "C6": -0.04, "C8": -0.06, "C10": -0.18, "Cl12": -0.53, "Cl13": -0.54, "Cl14": -0.53}, "work_function_eV": {"the_layer_alone": 4.65, "with_it": 4.76}, "wavenumbers_cm-1": "22 43 51 59 81 92 113 125 131 142 148 179 215 242 257 379 428 457 566 631 721 772 811 814 865 900 906 954 985 1022 1065 1099 1201 1276 1362 1419 1495 2901 3099 3115 3130 3151", "to_the_nearest_spectators_Å": ["Ti1–H(l) 1.74", "H5–H(l) 2.06", "H7–H(l) 2.48"], "structure_Å": "Ti1 0.00 0.00 3.36; C2 2.74 -0.37 2.67; H3 3.15 0.63 2.56; C4 2.73 -1.40 1.61; H5 3.69 -1.53 1.10; C6 2.16 -2.59 2.26; H7 2.01 -3.55 1.76; C8 1.83 -2.30 3.55; H9 1.37 -2.97 4.27; C10 2.21 -0.92 3.83; H11 2.20 -0.45 4.81; Cl12 0.62 2.10 3.69; Cl13 -0.66 -1.01 5.24; Cl14 -1.93 0.11 2.27; Si(s) 1.58 -0.77 0.10; H(l) 0.47 -0.65 1.82; H(l) 4.45 -3.19 0.13; H(l) 3.15 -5.11 0.21"}}, "notes": ["In RPBE the reactant lies above the free molecule at this structure, so barriers and rates from that state mean little there."], "notes_on_the_results": {"doubts": ["TiCpCl3*, with the layer, moves an atom of the slab by about 1.31 Å, so it doesn't simply lie on the face as that was cut.", "The top, with the layer, moves an atom of the slab by about 1.31 Å, so it doesn't simply lie on the face as that was cut.", "Another path has a saddle in rev-vdW-DF2, at +0.91 eV from this top."]}, "run_times": ["a search for a fragment's layers with the learned potential PET-MAD (104 atoms): 2,263 s on 16 vCPUs (AMD EPYC).", "anneals by molecular dynamics, and relaxations with a learned potential, and not DFT (91 atoms): 90 s on one shared H100.", "relaxations with a learned potential, and not DFT (91 atoms): 2 s on one shared H100.", "rev-vdW-DF2 relaxation of a slab in our DFT code, 4 runs (91 atoms): 52 to 61 s each on 16 vCPUs (AMD EPYC).", "rev-vdW-DF2 single point on a slab in our DFT code, with a search for lower electronic states, 4 runs (91 to 105 atoms): 29 to 456 s each on 16 vCPUs (AMD EPYC, Intel Xeon).", "a search for a fragment's poses with the learned potential PET-MAD (86 atoms): 881 s on 16 vCPUs (AMD EPYC).", "a search for a step's saddles with the learned potential PET-MAD, 2 runs (86 to 105 atoms): 2,396 to 4,749 s each on 16 vCPUs (AMD EPYC, Intel Xeon).", "a search for a fragment's poses among spectators with the learned potential PET-MAD (105 atoms): 1,045 s on 16 vCPUs (Intel Xeon).", "rev-vdW-DF2 search for a saddle and its ends in our DFT code, with the learned potential PET-MAD choosing the steps (105 atoms): 6,612 s on 16 vCPUs (Intel Xeon).", "r²SCAN+rVV10 single point on a slab in our DFT code, with a search for lower electronic states, 2 runs (91 to 105 atoms): 167 to 250 s each on 16 vCPUs (AMD EPYC, Intel Xeon).", "optB88-vdW single point on a slab in our DFT code, with a search for lower electronic states, 2 runs (91 to 105 atoms): 84 to 88 s each on 16 vCPUs (Intel Xeon).", "RPBE single point on a slab in our DFT code, with a search for lower electronic states, 2 runs (91 to 105 atoms): 37 to 82 s each on 16 vCPUs (AMD EPYC, Intel Xeon).", "rev-vdW-DF2 force constants of an adsorbate by finite differences in our DFT code, 3 runs (105 atoms): 402 to 500 s each on 16 vCPUs (AMD EPYC)."]}